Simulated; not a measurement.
{"formula": "Ca(OH)F", "space_group": "Pmn2_1", "property": "effective masses", "method": {"name": "r²SCAN without spin–orbit coupling or phonons, as the bare bands' conductivity masses, averaged over each edge's carriers at 300 K", "program": "The DFT code and BoltzTraP2 26.3.1", "known_error": "We have no test on bands as narrow as its holes', whose masses depend strongly on the functional, and whose real carriers often hop as small polarons, while in our tests the electrons' masses of 12 semiconductors were 8% off HSE06's."}, "notes": ["A carrier's mass is the harmonic mean over directions.", "The distance to the next band is the least at one k-point, among the states within 0.1 eV of the edge.", "The remaining notes are on the crystal's structure and ground state.", "The gap in r²SCAN is typically 20 to 30% too narrow, by our tests."], "values": {"electron_mass_mₑ": 0.54, "electron_masses_by_direction_mₑ": {"along a": 0.53, "along c": 0.54, "along b": 0.56}, "electron_density_of_states_mass_mₑ": 0.54, "effective_density_of_conduction_states_at_300_K_per_cm3": 9.9e+18, "conduction_bottom_at": "Γ", "distance_to_the_next_conduction_band_eV": 1.67, "hole_mass_mₑ": 5.5, "hole_masses_by_direction_mₑ": {"along a": 2.2, "along c": 14, "along b": 50}, "hole_density_of_states_mass_mₑ": 7.6, "effective_density_of_valence_states_at_300_K_per_cm3": 5.2e+20, "valence_top_at": "Γ", "distance_to_the_next_valence_band_eV": 0.06}, "structure": {"cell": {"a": 3.533, "b": 5.581, "c": 4.924}, "sites": [["Ca", "2a", 0, 0.2456, 0], ["O", "2a", 0, 0.8807, 0.2266], ["H", "2a", 0, 0.7798, 0.0661], ["F", "2a", 0, 0.5969, 0.7489]], "relaxed_in": "r²SCAN", "starting_structure": "a calculated one, made by putting other elements into a structure from the Materials Project or the Crystallography Open Database and relaxing it with the learned potential PET-OMat"}, "ground_state": {"method": "r²SCAN", "program": "dft", "energy_above_hull_meV_per_atom": 17, "magnetic_order": "none"}, "run_times": {"this_property": ["r²SCAN single point with band energies, 3 runs (8 atoms, 90 k-points): from 15 s (bands at 197 k-points) to 20 s (bands at 103 k-points) on 4 vCPUs (Intel Xeon), summing to 54 s.", "r²SCAN single point with band energies, 2 runs (8 atoms, 90 k-points, bands at 320 k-points): 4 to 6 s each on 16 vCPUs (AMD EPYC).", "BoltzTraP2, band interpolation and Boltzmann transport (8 atoms, 5 bands, 381 irreducible k-points): 10 s on 4 vCPUs (AMD EPYC).", "Together these used 6.9 vCPU-minutes."]}}